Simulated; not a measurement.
{"formula": "Er2Mo3O10(SeO3)2·H2O", "space_group": "P2_1/m", "property": "Bader charges", "method": {"name": "r²SCAN, with Bader's analysis of the density", "program": "our DFT code", "known_error": "In our tests on ten compounds of lanthanides with 4f in the core, our DFT code's charge on the lanthanide was 0.03 to 0.08 e higher than VASP's, and no other element's differed by more."}, "notes": ["Sites are numbered by element in the order of the structure's list, and are given only where an element's atoms differ by 0.05 e or more.", "A Bader charge is not an oxidation state: in a salt it's usually smaller, and in an alloy it also counts how the atoms share the space.", "Our own script averages the atoms' charges, and gives any maximum of the density on a bond between two like atoms of a non-metal or metalloid to those atoms.", "The remaining notes are on the crystal's structure and ground state.", "Er is calculated as trivalent, with its 4f electrons held in the core, so their moment and levels are left out. Its PAW file is pslibrary's, regenerated with an added f projector that was set by agreement with VASP.", "The gap in r²SCAN is typically 20 to 30% too narrow, by our tests."], "structure": {"cell": {"a": 6.721, "b": 7.171, "c": 14.084, "beta": 99.53}, "sites": [["Er", "2e", 0.116, 0.25, 0.039], ["Er", "2e", 0.7551, 0.25, 0.6232], ["Mo", "2e", 0.6321, 0.25, 0.1668], ["Mo", "4f", 0.2905, 0.0042, 0.6365], ["H", "4f", 0.2509, 0.1431, 0.8559], ["Se", "2e", 0.2412, 0.25, 0.3082], ["Se", "2e", 0.7087, 0.25, 0.8837], ["O", "2e", 0.1995, 0.25, 0.8877], ["O", "2e", 0.2993, 0.25, 0.1963], ["O", "2e", 0.4097, 0.25, 0.6295], ["O", "2e", 0.4761, 0.25, 0.0552], ["O", "2e", 0.7302, 0.25, 0.3238], ["O", "2e", 0.788, 0.25, 0.7767], ["O", "2e", 0.8744, 0.25, 0.1373], ["O", "4f", 0.0471, 0.0741, 0.6433], ["O", "4f", 0.1494, 0.573, 0.0549], ["O", "4f", 0.2675, 0.5675, 0.5177], ["O", "4f", 0.3794, 0.0604, 0.356], ["O", "4f", 0.3769, 0.5048, 0.7859]], "relaxed_in": "r²SCAN", "starting_structure": "a measured one from the Crystallography Open Database"}, "values": {"mean_charges_e": {"Er": 2.33, "Mo": 2.83, "H": 0.63, "Se": 2.13, "O": -1.1}, "charges_of_unlike_sites_e": {"Mo1": 2.79, "Mo2": 2.85, "O1": -1.26, "O2": -1.19, "O3": -1.17, "O4": -0.97, "O5": -1.13, "O6": -1.19, "O7": -1.01, "O8": -0.95, "O9": -1.21, "O10": -0.93, "O11": -1.18, "O12": -1.1}, "mean_basin_volumes_Å3": {"Er": 12.4, "Mo": 9.0, "H": 1.7, "Se": 15.1, "O": 14.5}}, "ground_state": {"method": "r²SCAN", "program": "our DFT code", "energy_above_hull_meV_per_atom": 0, "magnetic_order_without_4f_moments": "none"}, "run_times": {"this_property": ["Our DFT code, r²SCAN single point with Bader charges (52 atoms, 60 k-points): 57 s on 16 vCPUs (AMD EPYC)."]}}